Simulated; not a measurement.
{"formula": "TlAgThBr6", "space_group": "P-31c", "property": "electric field gradients and quadrupole couplings", "method": {"name": "r²SCAN+rVV10", "program": "dft", "known_error": "In our tests on 74 crystals, 83 quadrupole couplings of various elements lay typically 10% from the measured ones, and within 25% four times in five, though small ones can be far off."}, "notes": ["The gradients are for atoms at rest. Vzz is the tensor's principal value of largest size. A coupling is the size of eQVzz/h, for the isotope's tabulated quadrupole moment Q (Stone, IAEA, INDC(NDS)-0833, 2021).", "Spin–orbit coupling is left out, which can move the gradients at and beside Tl and Th. In our tests it moved some heavy elements' by next to nothing, and Bi's in Bi₂Se₃ by over half.", "We haven't compared a gradient at Tl and Th with measurement, so the known error doesn't cover it.", "The remaining notes are on the crystal's structure and ground state.", "r²SCAN+rVV10 puts Cu's and Ag's filled d levels too high, so such a compound's gap is typically 1 to 2 eV too narrow, and can close.", "With spin–orbit coupling a gap in r²SCAN+rVV10 is usually too narrow, so it needn't be nearer the real one than the gap without."], "structure": {"cell": {"a": 7.274, "c": 14.092}, "sites": [["Tl", "2b", 0, 0, 0], ["Ag", "2c", "1/3", "2/3", 0.25], ["Th", "2d", "2/3", "1/3", 0.25], ["Br", "12i", 0.0017, 0.3668, 0.6311]], "relaxed_in": "r²SCAN+rVV10", "starting_structure": "a calculated one from the Alexandria database"}, "values": {"sites": {"Tl": {"Vzz_1e21_V_per_m2": -0.33, "asymmetry": 0.0}, "Ag": {"Vzz_1e21_V_per_m2": -0.119, "asymmetry": 0.0}, "Th": {"Vzz_1e21_V_per_m2": -5.26, "asymmetry": 0.0, "isotope": "229Th", "quadrupole_coupling_size_MHz": 395, "highest_NQR_line_MHz": 119}, "Br": {"Vzz_1e21_V_per_m2": -8.51, "asymmetry": 0.45, "Vzz_axis": "at 83° to its shortest bond (to Th)", "isotope": "79Br", "quadrupole_coupling_size_MHz": 63.5, "highest_NQR_line_MHz": 32.8}}}, "ground_state": {"method": "r²SCAN+rVV10", "program": "dft", "energy_above_hull_meV_per_atom": 52, "magnetic_order": "none"}, "notes_on_the_results": {"notes": ["By Löwdin's projections, Br's p orbital along the axis of Vzz holds 1.86 electrons, and the two across it 1.75 each on average. These counts move charge from anions to cations, so they compare only between sites with like neighbours, and to about 0.03 electron. In our tests an imbalance of under 0.2 electron followed the gradient poorly."]}, "run_times": {"this_property": ["r²SCAN+rVV10 single point with electric field gradients (18 atoms, 75 k-points): 14 s on 16 vCPUs (Intel Xeon).", "r²SCAN+rVV10 single point (18 atoms, 75 k-points): 24 s on 16 vCPUs (Intel Xeon).", "Together these used 10 vCPU-minutes."]}}